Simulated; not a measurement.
{"formula": "Sr3Ta2VO9", "space_group": "P-3m1", "property": "band gap", "method": {"name": "HSE06, without phonons or spin–orbit coupling, but for the values that name the coupling", "program": "dft", "known_error": "In our tests on seven magnetic oxides of Ti or V, HSE06's gap was 0.9 to 2.2 eV wider than the measured one."}, "notes": ["Whether the gap is direct is judged in the zone of the magnetic cell, which is twice as large as the crystal's primitive cell and folds its bands.", "HSE06 can hold up moments and open a false gap in a compound that is really a metal, as many with one d electron or a mixed valence are.", "That is with the moments along c, and is only an estimate, since a magnet's band edges may be other states in the two methods.", "The remaining notes are on the crystal's structure and ground state.", "r²SCAN+U can choose the wrong magnetic order, or give one to a crystal that really has none."], "caution": "The crystal's structure or ground state is in some doubt; see the notes after the results.", "structure": {"cell": {"a": 5.664, "c": 6.97}, "sites": [["Sr", "1a", 0, 0, 0], ["Sr", "2d", "1/3", "2/3", 0.3393], ["Ta", "2d", "1/3", "2/3", 0.8236], ["V", "1b", 0, 0, 0.5], ["O", "3e", 0.5, 0, 0], ["O", "6i", 0.1694, 0.8306, 0.6724]], "relaxed_in": "r²SCAN+U (U = 1 eV on V)", "starting_structure": "a calculated one from the Alexandria database"}, "values": {"band_gap_eV": 1.53, "gap_type": "indirect", "least_direct_gap_eV": 1.81, "band_gap_with_spin_orbit_eV": 1.51, "sizes_of_the_largest_moments_within_atomic_spheres_μB": {"V": 2.01}}, "ground_state": {"method": "r²SCAN+U", "program": "dft", "energy_above_hull_meV_per_atom": 0, "band_gap_eV": 0.93, "band_gap_with_spin_orbit_eV": 0.91, "magnetic_order": "antiferromagnetic"}, "notes_on_the_results": {"notes": ["The gap with spin–orbit coupling is HSE06's, less the 0.02 eV that the coupling takes from the gap in r²SCAN+U on this structure.", "The remaining notes are on the crystal's structure and ground state.", "The lowest calculated mixture of competing phases rests on the fitted energy of V, with which that metal's compounds are usually off by 0.1 eV for each of its atoms, and seldom by over 0.3. Alloys and other metal-rich compounds of V are left out in r²SCAN+U, and one of them might lower the mixture.", "A non-collinear magnetic order, of which none was calculated, is likely to be lower."]}, "run_times": {"this_property": ["HSE06 single point with band energies (30 atoms, 18 k-points, bands at 10 k-points, spin-polarised): 2.2 min on 16 vCPUs (AMD EPYC)."]}}